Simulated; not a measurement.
{"formula": "BiBO3", "space_group": "P2_1/c", "property": "point defect", "of": {"defect": "Si on B's site"}, "method": {"name": "r²SCAN supercell at one k-point, searched from several starting structures in PBEsol, corrected for its size, and set against HSE06's band edges", "program": "VASP 6.6.1, with our DFT code for the band edges and the permittivity, and pydefect 0.10.1 for the correction"}, "notes": ["Charges from +1 to −1 were calculated, in a supercell of 80 atoms whose images lie 10.1 Å apart. There, at one mean-value k-point, away from Γ, VASP relaxed eleven defect structures with PBEsol, and then, with r²SCAN, the best at each charge that the defect held. A relaxation stops, often at its first step in the second functional, once it is predicted to gain under 4 meV more in the first or 8 meV in the second, and that gain is counted. One that runs out of steps may have up to 50 meV left. The size correction (after Kumagai and Oba) uses a static permittivity of 12 to 24 by axis.", "The remaining notes are on the crystal's structure and ground state.", "With spin–orbit coupling a gap in r²SCAN is usually too narrow, so it needn't be nearer the real one than the gap without."], "caution": "Some of these results are doubtful; see the notes after them.", "structure": {"cell": {"a": 6.616, "b": 5.052, "c": 8.321, "beta": 109.25}, "sites": [["Bi", "4e", 0.2414, 0.2395, 0.1237], ["B", "4e", 0.2895, 0.7472, 0.8878], ["O", "4e", 0.1651, 0.6229, 0.4663], ["O", "4e", 0.2614, 0.0223, 0.363], ["O", "4e", 0.4296, 0.615, 0.3281]], "relaxed_in": "r²SCAN", "starting_structure": "a measured one from the Crystallography Open Database"}, "values": {"host_band_gap_eV": 4.43, "stable_charges": [1, 0, -1], "transition_levels": [{"charges": "+1/0", "above_valence_band_eV": 3.26, "below_conduction_band_eV": 1.16}, {"charges": "0/-1", "above_valence_band_eV": 3.49, "below_conduction_band_eV": 0.93}], "formation_energy_with_fermi_level_at_valence_band_top_eV": {"+1": -0.71, "0": 2.55, "-1": 6.04}, "formation_energy_with_fermi_level_in_mid_gap_eV": 1.5, "growth_for_these_energies": {"favours_the_defect": "most", "chemical_potentials_from_elements_at_0_K_eV": {"Si": -4.98, "B": -3.31}, "in_equilibrium_with": ["elemental Bi", "solid Bi₄O₃(BO₃)₂ from the Materials Project", "solid Bi₃B₅O₁₂ from the Materials Project", "solid Bi₄Si₃O₁₂ from the Materials Project"]}, "unpaired_electrons": {"+1": 0, "0": 1, "-1": 0}, "capture_of_a_carrier": {"charge_before": 0, "captures": "hole", "zero_phonon_line_eV": 3.26, "relaxation_energy_eV": 1.49, "mean_phonon_energy_meV": 48, "huang_rhys_factor": 31.1, "classical_barrier_to_nonradiative_capture_eV": 0.53, "emission_peak_if_radiative_eV": 1.77, "emission_width_at_300_K_eV": 0.74}}, "ground_state": {"method": "r²SCAN", "program": "our DFT code", "energy_above_hull_meV_per_atom": 0, "magnetic_order": "none"}, "notes_on_the_results": {"notes": ["Aligned by the mean electrostatic potential, HSE06's valence-band top lies 0.51 eV below r²SCAN's, and its conduction-band bottom 0.25 eV above r²SCAN's, whose gap is 3.67 eV with the supercell's settings. These values leave out spin–orbit coupling, which narrows the ground state's gap by 0.46 eV. Unless it is said below, a deep level stays put while those edges move, so its depth changes by that edge's shift.", "At a charge of +1, it has 4 O at 1.62 to 1.71 Å, where B had 3 O at 1.38 Å, and lies 0.5 Å off the site, and one O atom has moved 1.0 Å towards the defect's site. At a charge of 0, with one unpaired electron and 72% of the atoms' spin on one Bi, it has 4 O at 1.62 to 1.68 Å, where B had 3 O at 1.38 Å, and lies 0.4 Å off the site, and one O atom has moved 1.3 Å towards the defect's site. At a charge of −1, it has 3 O at 1.65 Å, where B had 3 O at 1.38 Å, and lies 0.6 Å off the site.", "At a charge of 0 the defect can capture a hole from the valence-band top, which frees 3.26 eV. The atoms then move, by 6.4 amu^½ Å in mass-weighted distance, and give 1.49 eV to phonons, so the emission peaks at 1.77 eV. Of that relaxation, 0.35 eV is the correction for the cell's size, mostly for the ions' polarisation beyond it. The motion and its forces are only those within the cell. By the forces that set off that motion, the phonons' mean energy is 48 meV, and so the Huang–Rhys factor is 31. That makes the band 0.63 eV wide at half its height in the cold, and 0.74 eV at 300 K. The two states' parabolas cross 0.53 eV up, which is the classical barrier to capture without light. Any error in HSE06's gap passes into these energies. Stiff modes rule the phonons' mean energy, so the Huang–Rhys factor is a lower bound. In our tests in GaN, this method's emission peaks were 0.15 to 0.9 eV too low.", "O₂ is taken as no richer than at 1000 K and 1 bar, and all else is at 0 K. With the Fermi level less than 0.71 eV above the valence-band top its energy is below zero, so it would form until it had pushed the Fermi level back. The supercell's shape and volume were held, and the strain around this Si reaches its images, so the formation energies may be too high or too low.", "The charge 0 is stable by only 0.12 eV, which is within this method's error, so it may not be stable at all. Only the nearest neighbours are listed, so longer bonds may be left out. In such a compound of Bi, HSE06's gap may be too wide as well as too narrow, and the levels' depths err with it. The edges' error also passes into the formation energies of charged states, and of those with a shallow or localised carrier.", "The remaining notes are on the crystal's structure and ground state.", "Without spin–orbit coupling, a wide gap in r²SCAN of an oxide of Bi is typically within about 10% of the measured edge of absorption."], "on_the_method": {"known_error": "Twenty donors' levels were 0.15 eV from measured ones on average, but the seven deeper than 0.1 eV were 0.4 off and the worst 1.4; formation energies were 0.5 eV off for Schottky and Frenkel pairs, nearly all in halides, and a like calculation of neutral oxygen vacancies was 0.8 eV off."}}, "run_times": {"this_property": ["Our DFT code, r²SCAN single point, 2 runs (20 atoms): 7 s (36 k-points) and 19 s (150 k-points) on 4 vCPUs.", "Our DFT code, HSE06 single point with band energies (20 atoms, 24 k-points, bands at 3 k-points): 1.8 min on 16 vCPUs (Intel Xeon).", "Our DFT code, r²SCAN single point with band energies (20 atoms, 72 k-points, bands at 4 k-points): 21 s on 4 vCPUs (AMD EPYC).", "Our DFT code, r²SCAN DFPT Γ-point phonons, permittivity and Born charges with their ground state (20 atoms, 36 k-points, further k-points of its own for the field's response): 41 s on 16 vCPUs (AMD EPYC).", "pydefect, finite-size charge corrections, 12 runs: 2 s each on 4 vCPUs (AMD EPYC), summing to 24 s.", "Its runs, timed or not, include those on the perfect crystal, and any on an element, but not those behind its hull of competing phases."]}}